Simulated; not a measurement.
{"reaction": "MgCp(OMe) → MgCp + OMe", "what": "Loss of OMe from (cyclopentadienyl)(methoxo)magnesium as a radical, in the gas", "ligands": {"Cp": "cyclopentadienyl", "OMe": "methoxo"}, "about": "Each species is calculated as one uncharged molecule in vacuum, in its lowest form found, whatever its form in a real solid, liquid or vapour. Molecules are chosen to fill series, and some have never been made.", "series": ["Loss of X from MgCpX as a radical, in the gas", "Loss of OMe from Mg(OMe)Z as a radical, in the gas"], "method": {"program": "The DFT code, in Gaussian basis sets, with all electrons and scalar relativity (X2C).", "structures": "Shapes, conformers and spins were searched with the learned potential OrbMol-v2. The lowest few of each spin were then relaxed in PBE0-D3(BJ), which also gave the harmonic vibrations. That used x2c-TZVPPall on C and H, and the energies' basis on other atoms.", "energies": "Single points on those structures, each with a search for lower electronic states, in x2c-TZVPPall (quadruple zeta from K on) with added diffuse functions, and with no counterpoise correction. Open shells are unrestricted, and so is a singlet where that lowers it. Each species has the spin that is lowest in ωB97M-V, which is the main method. ωB97M(2) is a double hybrid.", "CCSD(T)": "On restricted Hartree–Fock orbitals, in x2c-TZVPPall, plus MP2's change on going to x2c-QZVPPall with added diffuse functions. Hf to Hg instead have cc-pwCVTZ-PP and cc-pwCVQZ-PP, with core potentials. The valence is correlated, with any shells just under it, and the rest is frozen. It isn't extrapolated to a complete basis.", "thermal_terms": "An ideal gas at 1 bar, of rigid rotors with PBE0-D3(BJ)'s unscaled harmonic vibrations. The entropy of modes under about 100 cm⁻¹ is damped by Grimme's formula. Only one conformer counts, so entropies and free energies of floppy molecules are rough. All the methods share these terms, and the spin–orbit shift.", "charges_and_bond_orders": "Intrinsic charges and spin populations come from the DFT code's own form of intrinsic atomic orbitals, and bond orders are Wiberg–Mayer indices in similar orbitals.", "spin_orbit_coupling": "Only degenerate radicals' first-order lowering is counted, from their PBE0 orbitals, or for a free atom from the DFT code's built-in PBE atom."}, "check_against_measurements": "This reaction counts as unchecked, as the check had too few cases like it. On 36 measured main-group bond enthalpies (nearly all to H, halogens or alkyls, and none of them to Ga or In), ωB97M-V is off by a mean of 10 kJ/mol (3.1%), and passes the marks that were set beforehand.", "check_of_the_search": "Of 139 random reactions that were searched again, with 2.5 times the effort and other random starts, 0 of 263 species and 2 of 32 saddles came out over 4 kJ/mol lower. The largest fall in a barrier was 41 kJ/mol (13%). The reaction enthalpies moved by a mean of 0.1 kJ/mol (0.04%). That leaves out 1 whose repeat hadn't ended.", "products_less_reactants": {"enthalpy_at_298_K_kJ_per_mol": {"ωB97M-V": 395.6, "PBE0-D3(BJ)": 365.7, "r²SCAN-D4": 367.1, "ωB97M(2)": 382.0, "CCSD(T)": 400.7}, "agreement": "The 5 values agree on its sign. They span 35 kJ/mol, or 9% of ωB97M-V's.", "its_parts_kJ_per_mol": {"ωB97M-V electronic energy": 409.2, "spin–orbit shift": -0.8, "PBE0-D3(BJ) zero-point energy": -12.7, "heating to 298 K": -0.1}, "PBE0-D3(BJ)_entropy_at_298_K_J_per_mol_K": 142, "ωB97M-V_Gibbs_energy_at_1_bar_kJ_per_mol": {"298 K": 353, "500 K": 321, "700 K": 289}, "D3(BJ)_dispersion's_part_of_PBE0's_value_kJ_per_mol": 5.0}, "the_broken_bond_in_PBE0-D3(BJ)": {"ligand": "OMe", "distances_Å": {"Mg–O": 1.764}, "bond_order": 0.33, "relaxed_force_constant_N_per_m": 350, "ligand's_intrinsic_charge_e": -0.87, "ligand's_Bader_charge_e": -0.89, "electronic_energy_to_part_the_unrelaxed_fragments_kJ_per_mol": 385, "their_relaxation_afterwards_kJ_per_mol": {"the rest": -2, "the ligand": -5}}, "ceilings_on_the_rate": {"method": "A rough ceiling, as no path was searched: the equilibrium constant, times the rate at which the two products would rejoin if every collision of hard spheres 5 Å across did so, and at most kT/h. A barrier to rejoining, a change of spin or the need to line up makes the real rate lower, perhaps by powers of ten. It's the forward rate alone, in the high-pressure limit, so a small molecule at a reactor's pressure can be far slower, and a surface far faster. The rates aren't checked against measurements, and an error of 10 kJ/mol changes one 8-fold at 300 °C. The methods share their entropies, whose error can be tenfold too, and isn't in the spread.", "200 °C": {"log10_of_the_rate_per_s": {"ωB97M-V": -26.0, "PBE0-D3(BJ)": -22.7, "r²SCAN-D4": -22.9, "ωB97M(2)": -24.5, "CCSD(T)": -26.6}, "spread_across_methods_in_powers_of_ten": 3.9, "in_ωB97M-V": {"set_by": "the products' parting", "ΔH_kJ_per_mol": 394, "log10_of_the_prefactor_of_exp(−ΔH/RT)_per_s": 17.5}}, "300 °C": {"log10_of_the_rate_per_s": {"ωB97M-V": -18.3, "PBE0-D3(BJ)": -15.6, "r²SCAN-D4": -15.7, "ωB97M(2)": -17.1, "CCSD(T)": -18.8}, "spread_across_methods_in_powers_of_ten": 3.2, "in_ωB97M-V": {"set_by": "the products' parting", "ΔH_kJ_per_mol": 393, "log10_of_the_prefactor_of_exp(−ΔH/RT)_per_s": 17.5}}, "400 °C": {"log10_of_the_rate_per_s": {"ωB97M-V": -12.9, "PBE0-D3(BJ)": -10.6, "r²SCAN-D4": -10.7, "ωB97M(2)": -11.9, "CCSD(T)": -13.3}, "spread_across_methods_in_powers_of_ten": 2.7, "in_ωB97M-V": {"set_by": "the products' parting", "ΔH_kJ_per_mol": 392, "log10_of_the_prefactor_of_exp(−ΔH/RT)_per_s": 17.5}}}, "species": [{"species": "MgCp(OMe)", "name": "(cyclopentadienyl)(methoxo)magnesium", "formula": "C6H8MgO", "spin": "singlet", "starts_relaxed": {"by the learned potential": 32, "by DFT, until clearly higher": 1}, "in_PBE0-D3(BJ)": {"bonds_to_the_centre": [{"ligand": "Cp", "count": 1, "binds": "by 5 of its 5 possible donor atoms", "distances_Å": {"Mg–C": [2.302, 2.302, 2.303, 2.303, 2.304]}, "sum_of_those_bonds'_orders": 0.29, "ligand's_intrinsic_charge_e": -0.9}, {"ligand": "OMe", "count": 1, "distances_Å": {"Mg–O": 1.764}, "bond_order": 0.33, "relaxed_force_constant_N_per_m": 350, "ligand's_intrinsic_charge_e": -0.87}], "angles_degrees": {"Cp–Mg–O": [180]}, "centre's_charge_e": {"intrinsic": 1.77, "Bader": 1.73}, "dipole_moment_D": 1.26, "highest_filled_level_eV": -6.69, "orbital_gap_eV": 6.14, "zero_point_energy_kJ_per_mol": 327.6, "entropy_at_298_K_J_per_mol_K": 386, "strongest_harmonic_infrared_bands_[cm⁻¹,km/mol]": [[120, 65], [806, 274], [1283, 447], [2956, 186], [2999, 153]], "atoms_Å": "Mg 0.000 0.000 0.000; C 0.992 -0.249 2.064; C 1.273 -1.409 1.303; C 0.046 -2.060 1.028; C -0.993 -1.302 1.618; C -0.409 -0.183 2.259; H 1.720 0.450 2.449; H 2.253 -1.750 1.004; H -0.073 -2.983 0.480; H -2.045 -1.545 1.601; H -0.936 0.576 2.817; C -0.294 1.661 -2.644; O -0.169 0.929 -1.489; H -0.318 2.742 -2.446; H -1.218 1.416 -3.189; H 0.542 1.482 -3.337"}}, {"species": "MgCp", "name": "(cyclopentadienyl)magnesium", "formula": "C5H5Mg", "spin": "doublet", "⟨S²⟩_in_ωB97M-V": 0.75, "starts_relaxed": {"by the learned potential": 24, "by DFT, until clearly higher": 1}, "in_PBE0-D3(BJ)": {"bonds_to_the_centre": [{"ligand": "Cp", "count": 1, "binds": "by 5 of its 5 possible donor atoms", "distances_Å": {"Mg–C": [2.349, 2.349, 2.351, 2.352, 2.353]}, "sum_of_those_bonds'_orders": 0.27, "ligand's_intrinsic_charge_e": -0.94}], "centre's_charge_e": {"intrinsic": 0.94, "Bader": 0.89}, "centre's_intrinsic_spin_population": 0.94, "dipole_moment_D": 0.46, "highest_filled_level_eV": -4.89, "orbital_gap_eV": 2.96, "zero_point_energy_kJ_per_mol": 219.4, "entropy_at_298_K_J_per_mol_K": 295, "strongest_harmonic_infrared_bands_[cm⁻¹,km/mol]": [[383, 48], [802, 247], [1033, 30], [1156, 8], [1470, 5]], "atoms_Å": "Mg 0.000 0.000 0.000; C -0.815 2.184 -0.316; C 0.221 2.251 0.643; C 1.426 1.867 0.013; C 1.135 1.562 -1.337; C -0.250 1.758 -1.540; H -1.852 2.436 -0.150; H 0.114 2.563 1.672; H 2.402 1.834 0.474; H 1.850 1.255 -2.087; H -0.779 1.628 -2.472"}}, {"species": "OMe", "name": "methoxyl radical", "formula": "CH3O", "smiles": "C[O]", "spin": "doublet", "⟨S²⟩_in_ωB97M-V": 0.754}], "run_times": ["search over shapes, conformers and spins, with the learned potential OrbMol-v2, 3 runs (5 to 16 atoms): 16 to 78 s each on 4 vCPUs (AMD EPYC).", "PBE0-D3(BJ) relaxations and vibrations, in the DFT code (16 atoms): 106 s on 8 vCPUs (AMD EPYC).", "single points in four functionals, with PBE0's charges and bond orders, in the DFT code (16 atoms): 82 s on 8 vCPUs (AMD EPYC).", "PBE0-D3(BJ) relaxations and vibrations, in the DFT code, 2 runs (5 to 11 atoms): 26 to 46 s each on 4 vCPUs (AMD EPYC).", "single points in four functionals, with PBE0's charges and bond orders, in the DFT code, 2 runs (5 to 11 atoms): 17 to 67 s each on 4 vCPUs (AMD EPYC).", "CCSD(T) in a triple-zeta basis, and MP2 in a quadruple-zeta one, in the DFT code, 2 runs (11 to 16 atoms): 84 to 190 s each on 16 vCPUs (AMD EPYC).", "CCSD(T) in a triple-zeta basis, and MP2 in a quadruple-zeta one, in the DFT code (5 atoms): 16 s on 4 vCPUs (AMD EPYC).", "PBE0-D3(BJ) single points of the two unrelaxed fragments, in the DFT code (11 atoms): 10 s on 4 vCPUs (AMD EPYC)."]}